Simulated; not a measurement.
{"formula": "Co2Al5", "space_group": "P6_3/mmc", "property": "pair of antisites", "of": {"defect": "Al and Co on each other's sites", "charge": 0}, "method": {"name": "r²SCAN supercell, relaxed in a fixed cell", "program": "dft", "known_error": "It wasn't checked against measurement; in seven tests a larger cell changed it by up to 0.34 eV, and may change it by more where the two atoms aren't neighbours or leave their sites."}, "notes": ["Two nearby atoms of unlike elements, from among Al and Co, were exchanged in a supercell of 84 atoms that repeats every 10.7 Å, and all atoms were relaxed in the fixed cell.", "An element's sites are numbered in the order in which the structure lists them."], "structure": {"cell": {"a": 7.613, "c": 7.519}, "sites": [["Co", "2c", "1/3", "2/3", 0.25], ["Co", "6h", 0.8731, 0.7462, 0.25], ["Al", "2a", 0, 0, 0], ["Al", "6h", 0.5318, 0.0636, 0.25], ["Al", "12k", 0.1939, 0.3878, 0.0609]], "relaxed_in": "r²SCAN", "starting_structure": "a measured one from the Crystallography Open Database"}, "values": {"energy_to_exchange_two_nearby_atoms_eV": 1.89}, "ground_state": {"method": "r²SCAN", "program": "dft", "energy_above_hull_meV_per_atom": 0, "magnetic_order": "none"}, "notes_on_the_results": {"notes": ["The cheapest pair is Al3–Co2 (2.50 Å), whose exchange takes 1.89 eV.", "The mean distance to the atoms that were nearest to each site goes from 2.47 to 2.46 Å with Co on Al3's site and from 2.55 to 2.62 Å with Al on Co2's site.", "A learned potential (PET-OMat) gave DFT its first guesses, and found no other low minimum by pushing the atoms around this pair, leaving aside any in which it goes back. Also relaxed: Al1–Co2 (2.52 Å), 0.17 eV higher; Al3–Co2 (2.66 Å), 0.48 eV higher; Al2–Co2 (2.39 Å), 0.49 eV higher. Further pairs were relaxed only with that potential, which puts Al3–Co1 (2.32 Å), Al1–Co1 (4.78 Å) and Al2–Co1 (2.62 Å) higher, though it can misrank them."]}, "run_times": {"this_property": ["The learned potential PET-OMat, relaxations of a supercell with an antisite pair (84 atoms, 7 defect positions): 35 s on 16 vCPUs (AMD EPYC).", "r²SCAN relaxation in a fixed cell, 7 runs (84 atoms, 3×3×3 k-mesh): from 5.4 min (4 steps) to 37 min (spin-polarised, 3 steps) on 16 vCPUs, summing to 1.7 h.", "r²SCAN single point (84 atoms, 3×3×3 k-mesh, spin-polarised): 15 min on 32 vCPUs (AMD EPYC).", "r²SCAN single point, 6 runs: from 90 s (28 atoms, 525 k-points) to 66 min (84 atoms, 175 k-points) on 16 vCPUs, summing to 2.3 h.", "r²SCAN single point (28 atoms, 81 k-points): 29 s on 4 vCPUs (Intel Xeon).", "Together these used 73 vCPU-hours.", "Its runs, timed or not, include those on the perfect crystal."]}}